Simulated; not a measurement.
{"formula": "Cs3CaCd2F9", "space_group": "P-3m1", "property": "relaxed structure and formation energy", "method": {"name": "r²SCAN", "program": "dft", "known_error": "On oxides and halides in our tests, it missed measured formation enthalpies by 0.07 eV per atom and volumes by 1% on average. Its competing phases and elements may have used any of our builds. Put on one zero, their energies agreed within 0.13 meV per atom in nine of ten, but about one magnetic run in fifty ended in another state."}, "notes": ["A learned potential took the relaxation's first steps, and DFT finished it. No distortion of lower symmetry was looked for, except any that an order of spins or orbitals brings, so the crystal may be unstable against one.", "The hull is built from a list of measured and predicted phases of these elements, in the same method. Most of those were relaxed by a learned potential and then loosely by DFT, which in a few left the potential's cell as it was.", "A label such as Cs1 counts that element's sites, in the structure's order.", "The formation energy is relative to bcc Cs, fcc Ca, hcp Cd and F₂ molecules.", "Our list of phases has no other structure of this formula, so none was compared.", "The gap of a halide in r²SCAN is typically 25 to 35% too narrow, by our tests."], "values": {"formation_energy_eV_per_atom": -3.067, "energy_above_hull_meV_per_atom": 0, "cohesive_energy_eV_per_atom": 4.01, "band_gap_eV": 5.27, "gap_is_direct": false, "least_direct_gap_eV": 5.28, "density_g_per_cm3": 5.11, "volume_Å3_per_atom": 18.1, "magnetic_order": "none", "dimensions_of_bonding": 3, "is_polar": false, "nearest_neighbours_Å": {"Cd–F": 2.24, "Ca–F": 2.25, "Cs–F": 3.15}, "neighbours": {"Cs1": "12 F at 3.17 Å [CsF₁₂ cuboctahedron]", "Cs2": "12 F (3 at 3.15, 6 at 3.17 and 3 at 3.20 Å) [CsF₁₂ cuboctahedron]", "Ca": "6 F at 2.25 Å [CaF₆ octahedron]", "Cd": "6 F (3 at 2.24 and 3 at 2.25 Å) [CdF₆ octahedron]", "F1": "2 Cd at 2.25 Å (180° apart) and 4 Cs (2 at 3.15 and 2 at 3.17 Å)", "F2": "1 Cd at 2.24 Å, 1 Ca at 2.25 Å and 4 Cs (3 at 3.17 and 1 at 3.20 Å)"}, "shortest_distances_of_other_pairs_Å": {"Cs–Cd": 3.86, "Cs–Ca": 3.89}, "lowest_mixture_of_other_formulas": [{"formula": "Cs4CaCd3F12", "space_group": "Im-3m", "share_of_atoms": 0.8, "formation_energy_eV_per_atom": -2.983, "structure_is_from": "Alexandria"}, {"formula": "Cs3Ca2CdF9", "space_group": "P-3m1", "share_of_atoms": 0.2, "formation_energy_eV_per_atom": -3.404, "structure_is_from": "Alexandria"}], "energy_above_that_mixture_meV_per_atom": 0}, "structure": {"cell": {"a": 6.349, "c": 7.777}, "sites": [["Cs", "1a", 0, 0, 0], ["Cs", "2d", "1/3", "2/3", 0.33], ["Ca", "1b", 0, 0, 0.5], ["Cd", "2d", "1/3", "2/3", 0.833], ["F", "3e", 0.5, 0, 0], ["F", "6i", 0.1671, 0.8329, 0.6674]], "relaxed_in": "r²SCAN", "before_relaxation": {"source": "a calculated one from the Alexandria database", "space_group": "P-3m1", "cell": {"a": 6.453, "c": 7.908}, "sites": [["Cs", "1a", 0, 0, 0], ["Cs", "2d", "1/3", "2/3", 0.3297], ["Ca", "1b", 0, 0, 0.5], ["Cd", "2d", "1/3", "2/3", 0.832], ["F", "3e", 0.5, 0, 0], ["F", "6i", 0.1666, 0.8334, 0.6666]]}}, "notes_on_the_results": {"notes": ["Through its 6 F, Ca shares corners with 6 Cd. Through its 6 F, Cd shares corners with 3 Ca and 3 Cd (Cd–F–Cd 180°). That count leaves out Cs.", "The relaxed crystal is itself among the listed phases, one from Alexandria.", "No moments survive from a start with parallel spins.", "The band gap is indirect, from K to Γ. The least direct gap lies at Γ."]}, "run_times": {"relaxation_and_ground_state": ["The learned potential PET-MAD, first guess at the structure, which DFT may not use (15 atoms): 10 s on 4 vCPUs (AMD EPYC).", "r²SCAN single point, 2 runs (15 atoms): 15 s (36 k-points, spin-polarised) and 19 s (144 k-points) on 4 vCPUs (Intel Xeon).", "r²SCAN relaxation (15 atoms, 36 k-points, 3 steps): 12 s on 4 vCPUs (Intel Xeon).", "r²SCAN single point with band energies (15 atoms, 36 k-points, bands at 65 k-points): 10 s on 16 vCPUs (Intel Xeon).", "r²SCAN single point with band energies (15 atoms, 36 k-points, bands at 38 k-points): 8 s on 4 vCPUs (AMD EPYC).", "Together these used 6.9 vCPU-minutes."]}}